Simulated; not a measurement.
{"formula": "CaFe2Si4O12", "space_group": "C2", "property": "surface energy and band edges", "of": {"face": "(1 0 0)", "termination": "O, with 3 O at 0.11 Å, 2 Si at 0.68 Å and 2 O at 2.30 Å beneath it as cut"}, "method": {"name": "r²SCAN+U (U = 2.5 eV on Fe) on a slab, with HSE06 for the band edges that are marked so", "program": "dft"}, "notes": ["The cut isn't flat, but goes round some atoms.", "The cut breaks 12.8 Ca–O (2.36 to 2.70 Å) and 8.6 Fe–O (1.90 to 2.00 Å) bonds per nm², for the two new faces together.", "With a U, the d or f electrons at a face may have several states, and no other was sought.", "The slab is bare and stoichiometric. A learned potential (PET-OMat) chose its cut and starting positions, from which r²SCAN+U relaxed it, with its middle held.", "The remaining notes are on the crystal's structure and ground state.", "In our tests on oxides, the gap in r²SCAN with a U missed measured ones by 0.5 eV on average, and was about as often too wide as too narrow.", "r²SCAN+U can choose the wrong magnetic order, or give one to a crystal that really has none."], "caution": "Some of these results are doubtful; see the notes after them.", "structure": {"cell": {"a": 9.658, "b": 8.837, "c": 5.289, "beta": 107.18}, "sites": [["Ca", "2a", 0, -0.001, 0], ["Fe", "2a", 0, 0.5827, 0], ["Fe", "2b", 0, 0.7873, 0.5], ["Si", "4c", 0.2086, 0.2862, 0.0128], ["Si", "4c", 0.2093, 0.1079, 0.5212], ["O", "4c", 0.1142, 0.7794, 0.8913], ["O", "4c", 0.1155, 0.6247, 0.3808], ["O", "4c", 0.1357, 0.9442, 0.4399], ["O", "4c", 0.1453, 0.1783, 0.7508], ["O", "4c", 0.149, 0.4541, 0.9584], ["O", "4c", 0.1499, 0.2014, 0.2384]], "relaxed_in": "r²SCAN+U (U = 2.5 eV on Fe)", "starting_structure": "a calculated one from the Materials Project", "slab": {"atoms": 114, "thickness_A": 27.7, "surface_cell": {"a": 5.29, "b": 8.84, "gamma": 90.0}}}, "values": {"surface_energy_J_per_m2": null, "ionisation_energy_eV": null, "electron_affinity_eV": null}, "ground_state": {"method": "r²SCAN+U", "program": "dft", "energy_above_hull_meV_per_atom": 21, "magnetic_order": "antiferromagnetic"}, "notes_on_the_results": {"notes": ["The slab, or the cell that it's set against, may not have kept the crystal's state of spins and orbitals, since the slab has under a quarter of that cell's gap. So its figures are unreliable, and none is given as a value."], "on_the_method": {"known_error": "None applies, since it gives no value."}}, "run_times": {"this_property": ["The learned potential PET-OMat, first guess at the structure, which DFT may not use (38 atoms): 11 s on 4 vCPUs (AMD EPYC).", "The learned potential PET-OMat, screening and relaxations of candidate slabs, 7 runs: from 10 s (at most 96 atoms) to 26 min (at most 200 atoms, 11 faces) on 16 vCPUs (AMD EPYC), summing to 44 min.", "r²SCAN+U single point, 28 runs (spin-polarised): from 13 s (38 atoms, 32 k-points) to 13 min (190 atoms, 9 k-points, cell with vacuum) on 16 vCPUs, summing to 1.9 h.", "r²SCAN+U single point, 4 runs (spin-polarised, cell with vacuum): from 8.2 min (114 atoms, 77 k-points) to 67 min (190 atoms, 36 k-points) on 32 vCPUs, summing to 2.0 h.", "r²SCAN+U relaxation in a fixed cell, 7 runs (spin-polarised, cell with vacuum): from 2.7 min (114 atoms, 4 k-points, 7 steps) to 28 min (190 atoms, 9 k-points, 8 steps) on 16 vCPUs, summing to 86 min.", "r²SCAN+U single point with band energies, 4 runs (spin-polarised): from 17 s (38 atoms, 20 k-points, bands at 1 k-point) to 18 min (190 atoms, 9 k-points, bands at 14 k-points, cell with vacuum) on 16 vCPUs, summing to 36 min.", "HSE06 single point with band energies (38 atoms, 20 k-points, bands at 4 k-points, spin-polarised): 56 s on 16 vCPUs (AMD EPYC).", "HSE06 single point, 3 runs (spin-polarised, cell with vacuum): from 9.4 min (114 atoms, 4 k-points) to 22 min (76 atoms, 8 k-points) on 16 vCPUs (Intel Xeon), summing to 51 min.", "Together these used 154 vCPU-hours.", "These runs were for 7 cuts of its faces together."]}}